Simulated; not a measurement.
{"formula": "GdTbAg2S4", "space_group": "Cmm2", "property": "band gap", "method": {"name": "HSE06, without phonons or spin–orbit coupling", "program": "our DFT code", "known_error": "In our tests on 80 compounds of Cu or Ag, HSE06 missed the measured gap by 0.35 eV on average, and was usually too narrow."}, "notes": ["Whether the gap is direct is judged in the zone of the magnetic cell, which is twice as large as the crystal's primitive cell and folds its bands.", "Real 4f levels can lie within the gap, and absorb light below it.", "HSE06 with spin–orbit coupling isn't set up here for magnets.", "The remaining notes are on the crystal's structure and ground state.", "Tb is calculated as trivalent, with its 4f electrons held in the core, so their moment and levels are left out. Its PAW file is pslibrary's, regenerated with an added f projector that was set by agreement with VASP.", "r²SCAN can choose the wrong magnetic order, or give one to a crystal that really has none."], "values": {"band_gap_eV": 2.23, "gap_type": "direct", "least_direct_gap_eV": 2.23, "band_gap_with_spin_orbit_eV": null}, "structure": {"cell": {"a": 9.284, "b": 9.293, "c": 4.128}, "sites": [["Ag", "4c", 0.25, 0.25, 0], ["Gd", "2a", 0, 0, 0.2346], ["Tb", "2b", 0, 0.5, 0.7681], ["S", "4d", 0.2017, 0, 0.7372], ["S", "4e", 0, 0.3004, 0.2637]], "relaxed_in": "r²SCAN", "starting_structure": "a calculated one from the Open Quantum Materials Database"}, "ground_state": {"method": "r²SCAN", "program": "our DFT code", "energy_above_hull_meV_per_atom": 0, "band_gap_eV": 1.65, "magnetic_order_without_the_4f_moments_of_Tb": "antiferromagnetic"}, "run_times": {"this_property": ["Our DFT code, HSE06 single point with band energies (16 atoms, 3×3×3 k-mesh, bands at 4 k-points, spin-polarised): 8.7 min on 16 vCPUs (Intel Xeon)."]}}